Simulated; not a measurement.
{"formula": "C2O2Cl4", "space_group": "P2_1/c", "property": "effective masses", "method": {"name": "r²SCAN+rVV10 without spin–orbit coupling or phonons, as the bare bands' conductivity masses, averaged over each edge's carriers at 300 K", "program": "The DFT code and BoltzTraP2 26.3.1"}, "notes": ["A carrier's mass is the harmonic mean over directions.", "The distance to the next band is the least at one k-point, among the states within 0.1 eV of the edge.", "Coordinates of k are in the reciprocal axes of the conventional cell.", "The remaining notes are on the crystal's structure and ground state.", "In a crystal of molecules, the gap in r²SCAN+rVV10 was typically 35 to 45% narrower than by G₀W₀ in our tests."], "caution": "Some of these results are doubtful; see the notes after them.", "structure": {"cell": {"a": 5.46, "b": 14.031, "c": 8.992, "beta": 113.01}, "sites": [["C", "4e", 0.06, 0.185, 0.4039], ["C", "4e", 0.1368, 0.5457, 0.2484], ["O", "4e", 0.0794, 0.0909, 0.3753], ["O", "4e", 0.1254, 0.7357, 0.1614], ["Cl", "4e", 0.0287, 0.073, 0.7476], ["Cl", "4e", 0.1951, 0.5983, 0.4377], ["Cl", "4e", 0.3575, 0.2797, 0.0537], ["Cl", "4e", 0.4258, 0.5482, 0.2048]], "relaxed_in": "r²SCAN+rVV10", "starting_structure": "a measured one from the Crystallography Open Database"}, "values": {"electron_mass_mₑ": 7.2, "electron_masses_by_direction_mₑ": {"at 7° from the normal to the bc plane": 5.3, "along b": 7.0, "at 7° from c": 12}, "electron_density_of_states_mass_mₑ": 12, "effective_density_of_conduction_states_at_300_K_per_cm3": 9.8e+20, "conduction_bottom_at": "zone-boundary point k = (0.5, 0, −0.5)", "distance_to_the_next_conduction_band_eV": 0.0, "hole_mass_mₑ": 6.3, "hole_masses_by_direction_mₑ": {"at 17° from [10−1]": 2.9, "at 12° from [101]": 14, "along b": 17}, "hole_density_of_states_mass_mₑ": 6.8, "effective_density_of_valence_states_at_300_K_per_cm3": 4.4e+20, "valence_top_at": "zone-boundary point k = (0.5, 0, 0)", "distance_to_the_next_valence_band_eV": 0.0}, "ground_state": {"method": "r²SCAN+rVV10", "program": "dft", "energy_above_hull_meV_per_atom": 91, "magnetic_order": "none"}, "notes_on_the_results": {"notes": ["Two bands meet at the conduction bottom, to within 5 meV.", "HSE06 puts the conduction bottom at zone-boundary point k = (0.5, 0, 0), so the electrons' masses may differ from these.", "The remaining notes are on the crystal's structure and ground state.", "Its volume ends 5% smaller than in the measured structure from which it began. The calculation leaves out thermal and zero-point expansion.", "An estimate puts this formula's other structure higher. It rests on a stored DFT result in the DFT code's r²SCAN, shifted by a fit to the scale of the DFT code's r²SCAN+rVV10. Only the shift depends on a structure that a learned potential relaxed."], "on_the_method": {"known_error": "We have no test on crystals of molecules or on bands as narrow as its electrons' and holes', whose masses depend strongly on the functional, and whose real carriers often hop as small polarons."}}, "run_times": {"this_property": ["r²SCAN+rVV10 single point with band energies, 6 runs (32 atoms, 16 k-points): from 5 s (bands at 2 k-points) to 44 s (bands at 256 k-points) on 16 vCPUs (AMD EPYC), summing to 2.8 min.", "BoltzTraP2, band interpolation and Boltzmann transport (32 atoms, 19 bands, 525 irreducible k-points): 6 s on 4 vCPUs (Intel Xeon).", "Together these used 45 vCPU-minutes."]}}